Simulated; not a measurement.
{"formula": "Rb2CO3", "space_group": "P2_1/c", "property": "relaxed structure and ground state", "method": {"name": "vdW-DF3-opt2", "program": "VASP 6.6.1", "in_general": "The crystal is relaxed with density functional theory in VASP, a plane-wave PAW code, using vdW-DF3-opt2, a nonlocal van der Waals functional, with spin. DFT starts from a learned potential's guess (PET-MAD or PET-OMat) where that lies near the starting structure, and from the starting structure too where the guess goes far. A few collinear magnetic orders are tried wherever a moment survives, and the relaxation keeps the starting symmetry unless such an order lowers it. All this is at 0 K, for perfectly ordered crystals, without zero-point energy, spin–orbit coupling or a Hubbard U. VASP gives the energies, forces and stresses, and our own optimiser moves the atoms and the cell, with the stress corrected for the finite cutoff."}, "structure": {"cell": {"a": 5.864, "b": 10.131, "c": 7.124, "beta": 99.29}, "sites": [["Rb", "4e", 0.2346, 0.2332, 0.4694], ["Rb", "4e", 0.2595, 0.582, 0.2949], ["C", "4e", 0.2545, 0.5825, 0.7477], ["O", "4e", 0.0961, 0.6338, 0.8333], ["O", "4e", 0.2354, 0.0388, 0.1864], ["O", "4e", 0.4327, 0.6521, 0.7198]], "relaxed_in": "vdW-DF3-opt2", "starting_structure": "a measured one from the Crystallography Open Database", "before_relaxation": {"space_group": "P2_1/c", "cell": {"a": 5.875, "b": 10.129, "c": 7.307, "beta": 97.29}, "sites": [["Rb", "4e", 0.2386, 0.2344, 0.4765], ["Rb", "4e", 0.2568, 0.5824, 0.2965], ["C", "4e", 0.2623, 0.5824, 0.7557], ["O", "4e", 0.1015, 0.6343, 0.8344], ["O", "4e", 0.2449, 0.0373, 0.1994], ["O", "4e", 0.4406, 0.6501, 0.7333]]}}, "values": {"volume_Å3_per_atom": 17.4, "density_g_per_cm3": 3.67, "formation_energy_eV_per_atom": -1.886, "band_gap_eV": 3.6, "least_direct_gap_eV": 3.6, "magnetic_order": "none"}, "measured": ["Measured at an unlisted temperature: a = 5.875 Å, b = 10.129 Å, c = 7.307 Å and β = 97.29° (Chemistry - A European Journal 11, 1119, 2005; COD 1536449). The relaxed volume is 3.2% smaller. In the measured cell, the relaxed fractional coordinates put every atom within 0.11 Å of its measured place."], "notes_on_the_results": {"notes": ["Relaxed Rb₂CO₃: space group P2_1/c, 24 atoms in the primitive cell, 17.40 Å³ per atom, 3.67 g/cm³", "Neighbours: Rb1 has 6 O at 2.76 to 2.98 Å [RbO₆ octahedron, angles 82 to 106°]. Rb2 has 9 O at 2.96 to 3.31 Å. C has 3 O at 1.30 Å. O1 has 1 C at 1.30 Å and 5 Rb at 2.76 to 3.31 Å. O2 has 1 C at 1.30 Å and 5 Rb at 2.78 to 3.07 Å. O3 has 1 C at 1.30 Å and 5 Rb at 2.80 to 3.12 Å. The shortest Rb–C distance is 3.23 Å and Rb–Rb 3.54 Å.", "DFT ends in this structure both from the starting structure and from a learned potential's guess.", "Formation energy: −1.886 eV per atom, from bcc Rb (space group Im-3m), graphite (space group P6_3/mmc) and O₂ molecules.", "Magnetism: no moments survive from a start with parallel spins.", "Band gap (vdW-DF3-opt2): 3.60 eV, direct, at Γ. The valence bands are as high at the zone-boundary point k = (0, 0, 0.5), to within 0.01 eV. Here k is in the reciprocal axes of the conventional cell."]}, "run_times": {"this_calculation": ["VASP, vdW-DF3-opt2 single point, 3 runs (24 atoms): from 74 s (12 k-points, spin-polarised, light settings) to 2.5 min (48 k-points) on 32 vCPUs, summing to 6.0 min.", "The learned potential PET-OMat, finite-difference Hessian to precondition DFT's relaxation, 3 runs (24 atoms): 9 to 10 s each on 4 vCPUs (Intel Xeon), summing to 29 s.", "VASP, vdW-DF3-opt2 relaxation, 3 runs (24 atoms): from 3.6 min (12 k-points, 3 steps) to 7.1 min (8 k-points, 7 steps) on 32 vCPUs (Intel Xeon), summing to 18 min.", "VASP, vdW-DF3-opt2 single point with band energies (24 atoms, 24 k-points, bands at 102 k-points): 9.5 min on 32 vCPUs (Intel Xeon).", "Together these used 18 vCPU-hours."]}}